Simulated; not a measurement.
{"material": "amorphous P₂Ti₂O₉ on GaN", "family": "amorphous insulators on GaN and silicon carbide", "design": {"channel": "GaN", "host": "Ti", "guest": "P", "share": 0.5, "nitrogen": 0}, "what": "one periodic stack of amorphous P₂Ti₂O₉ and GaN(0001), with two interfaces", "formula": "Ga120Ti18H18N120O90P18", "method": "Quenched from the melt with the learned potential PET-MAD, and partly relaxed in r²SCAN with the channel's inner planes held. The barriers use this stack's line-up, HSE06 edges for the channel, and dielectric-dependent PBE0 edges for the vibrating glass. The channel is two mirrored halves, whose backs are capped with hydrogen and face each other across a gap.", "check_against_measurements": {"summary": "Barriers for holes were compared with 18 photoemission values from three groups, mostly of simple oxides on GaN. A change of insulator within one group's values was 0.63 eV off, against 1.03 eV for predicting no change, but among the metal oxides alone it was hardly better than predicting no change. Barriers for electrons failed the same check (1.6 eV off, no better than no change), and oxynitrides, the interface's own dipole and the other properties are unchecked.", "properties": {"barrier for holes": {"bar": "missed, with an error in a change of 0.63 eV, where 0.5 was allowed and predicting no change gives 1.03", "least_change_taken_as_resolved": "0.65 eV"}}, "failed": {"barrier for electrons": "an error in a change of 1.63 eV, against a bar of 0.50 and 1.60 for predicting no change"}}, "known_limit": "Against 12 measured cases on GaN and SiC, ten of this method's conduction edges were within about 0.8 eV, as often high as low. MgO's was about 3 eV too low, and that of an oxide of Al and Ti 1.5 eV too high. So a change in the barrier for electrons between insulators was no better than predicting none.", "caveats": ["By our own rule, a cell is partly crystallised if its cations' strongest Bragg peak is over half a perfect crystal's. Glassy ones have 0.15 to 0.4 of it, and some lie between.", "The hybrid's gaps of these glasses can miss those of real films by about 2 eV either way. Silica's is 9.9 eV against a measured 8.9 (Afanas'ev and Stesmans, 2000), and MgO's barriers on GaN are 2.3 eV for holes and 0.1 for electrons, against a measured 1.2 and 2.8 (Supardan and colleagues, 2019)."], "against_photoemission": "This very pair wasn't compared. In the check's TiO₂ on GaN, the insulator's conduction edge over the channel's valence edge is 0.53 eV above one group's measured value, and the barrier for holes is 0.34 eV above one group's measured value. This design may miss by another amount.", "quench_ps": 13.8, "partly_crystallised": false, "strongest_bragg_peak_of_the_cations": 0.189, "barriers_ev": {"electrons": 1.33, "holes": 1.555}, "r2scan_gap_at_one_k_point_ev": 2.431, "largest_force_left_ev_angstrom": 0.033, "structure_from_learned_potential": {"lattice_angstrom": [[9.567, 5.524, 0.0], [-9.567, 5.524, 0.0], [0.0, 0.0, 47.761]], "sites_fractional": [["Ga", 0.0031, 0.5022, 0.5878], ["Ga", 0.1672, 0.8315, 0.5884], ["Ga", 0.9973, 0.0012, 0.5868], ["Ga", 0.1629, 0.3307, 0.5874], ["Ga", 0.3344, 0.6672, 0.5849], ["Ga", 0.3285, 0.161, 0.5874], ["Ga", 0.4994, 0.4983, 0.5888], ["Ga", 0.6631, 0.8326, 0.587], ["Ga", 0.4987, 0.9965, 0.5861], ["Ga", 0.6617, 0.332, 0.5883], ["Ga", 0.8319, 0.6678, 0.5864], ["Ga", 0.8308, 0.1668, 0.5859], ["N", 0.1665, 0.6668, 0.5734], ["N", 0.3316, 0.9962, 0.574], ["N", 0.1651, 0.166, 0.5737], ["N", 0.3312, 0.4963, 0.5749], ["N", 0.5001, 0.8327, 0.5717], ["N", 0.4943, 0.3289, 0.5741], ["N", 0.6649, 0.6664, 0.5741], ["N", 0.8291, 0.9982, 0.5733], ["N", 0.6644, 0.1671, 0.5744], ["N", 0.8329, 0.4995, 0.5753], ["N", 0.0018, 0.8356, 0.5747], ["N", 0.9989, 0.3356, 0.5737], ["Ga", 0.1665, 0.6669, 0.5329], ["Ga", 0.3329, 0.9992, 0.5332], ["Ga", 0.1668, 0.1667, 0.5331], ["Ga", 0.3333, 0.499, 0.5335], ["Ga", 0.5005, 0.8336, 0.5321], ["Ga", 0.4989, 0.3326, 0.5335], ["Ga", 0.666, 0.6667, 0.5332], ["Ga", 0.8324, 0.9993, 0.5328], ["Ga", 0.6663, 0.1669, 0.5332], ["Ga", 0.8334, 0.4995, 0.5336], ["Ga", 0.001, 0.8342, 0.5334], ["Ga", 0.0004, 0.3342, 0.533], ["N", 0.0, 0.5, 0.5197], ["N", 0.1667, 0.8333, 0.5197], ["N", 0.0, 0.0, 0.5197], ["N", 0.1667, 0.3333, 0.5197], ["N", 0.3333, 0.6667, 0.5197], ["N", 0.3333, 0.1667, 0.5197], ["N", 0.5, 0.5, 0.5197], ["N", 0.6667, 0.8333, 0.5197], ["N", 0.5, 0.0, 0.5197], ["N", 0.6667, 0.3333, 0.5197], ["N", 0.8333, 0.6667, 0.5197], ["N", 0.8333, 0.1667, 0.5197], ["Ga", 0.0, 0.5, 0.4787], ["Ga", 0.1667, 0.8333, 0.4787], ["Ga", 0.0, 0.0, 0.4787], ["Ga", 0.1667, 0.3333, 0.4787], ["Ga", 0.3333, 0.6667, 0.4787], ["Ga", 0.3333, 0.1667, 0.4787], ["Ga", 0.5, 0.5, 0.4787], ["Ga", 0.6667, 0.8333, 0.4787], ["Ga", 0.5, 0.0, 0.4787], ["Ga", 0.6667, 0.3333, 0.4787], ["Ga", 0.8333, 0.6667, 0.4787], ["Ga", 0.8333, 0.1667, 0.4787], ["N", 0.1667, 0.6667, 0.4653], ["N", 0.3333, 1.0, 0.4653], ["N", 0.1667, 0.1667, 0.4653], ["N", 0.3333, 0.5, 0.4653], ["N", 0.5, 0.8333, 0.4653], ["N", 0.5, 0.3333, 0.4653], ["N", 0.6667, 0.6667, 0.4653], ["N", 0.8333, 1.0, 0.4653], ["N", 0.6667, 0.1667, 0.4653], ["N", 0.8333, 0.5, 0.4653], ["N", 0.0, 0.8333, 0.4653], ["N", 1.0, 0.3333, 0.4653], ["Ga", 0.1667, 0.6667, 0.4243], ["Ga", 0.3333, 1.0, 0.4243], ["Ga", 0.1667, 0.1667, 0.4243], ["Ga", 0.3333, 0.5, 0.4243], ["Ga", 0.5, 0.8333, 0.4243], ["Ga", 0.5, 0.3333, 0.4243], ["Ga", 0.6667, 0.6667, 0.4243], ["Ga", 0.8333, 1.0, 0.4243], ["Ga", 0.6667, 0.1667, 0.4243], ["Ga", 0.8333, 0.5, 0.4243], ["Ga", 0.0, 0.8333, 0.4243], ["Ga", 1.0, 0.3333, 0.4243], ["N", 0.0, 0.5, 0.4109], ["N", 0.1667, 0.8333, 0.4109], ["N", 0.0, 0.0, 0.4109], ["N", 0.1667, 0.3333, 0.4109], ["N", 0.3333, 0.6667, 0.4109], ["N", 0.3333, 0.1667, 0.4109], ["N", 0.5, 0.5, 0.4109], ["N", 0.6667, 0.8333, 0.4109], ["N", 0.5, 0.0, 0.4109], ["N", 0.6667, 0.3333, 0.4109], ["N", 0.8333, 0.6667, 0.4109], ["N", 0.8333, 0.1667, 0.4109], ["Ga", 0.0, 0.5, 0.3699], ["Ga", 0.1667, 0.8333, 0.3699], ["Ga", 0.0, 0.0, 0.3699], ["Ga", 0.1667, 0.3333, 0.3699], ["Ga", 0.3333, 0.6667, 0.3699], ["Ga", 0.3333, 0.1667, 0.3699], ["Ga", 0.5, 0.5, 0.3699], ["Ga", 0.6667, 0.8333, 0.3699], ["Ga", 0.5, 0.0, 0.3699], ["Ga", 0.6667, 0.3333, 0.3699], ["Ga", 0.8333, 0.6667, 0.3699], ["Ga", 0.8333, 0.1667, 0.3699], ["N", 0.1667, 0.6667, 0.3565], ["N", 0.3333, 1.0, 0.3565], ["N", 0.1667, 0.1667, 0.3565], ["N", 0.3333, 0.5, 0.3565], ["N", 0.5, 0.8333, 0.3565], ["N", 0.5, 0.3333, 0.3565], ["N", 0.6667, 0.6667, 0.3565], ["N", 0.8333, 1.0, 0.3565], ["N", 0.6667, 0.1667, 0.3565], ["N", 0.8333, 0.5, 0.3565], ["N", 0.0, 0.8333, 0.3565], ["N", 1.0, 0.3333, 0.3565], ["H", 0.3333, 1.0, 0.3352], ["H", 0.1667, 0.1667, 0.3352], ["H", 0.3333, 0.5, 0.3352], ["H", 0.5, 0.8333, 0.3352], ["H", 0.6667, 0.6667, 0.3352], ["H", 0.6667, 0.1667, 0.3352], ["H", 0.8333, 0.5, 0.3352], ["H", 0.0, 0.8333, 0.3352], ["H", 1.0, 0.3333, 0.3352], ["Ga", 0.0058, 0.4992, 0.0026], ["Ga", 0.1667, 0.8288, 0.9991], ["Ga", 0.001, 0.0007, 0.0014], ["Ga", 0.1655, 0.3307, 0.9999], ["Ga", 0.3321, 0.669, 0.0005], ["Ga", 0.3353, 0.1629, 0.0006], ["Ga", 0.5003, 0.5005, 0.0004], ["Ga", 0.6649, 0.831, 0.9999], ["Ga", 0.5009, 0.0007, 0.0006], ["Ga", 0.6768, 0.3439, 0.9986], ["Ga", 0.8361, 0.6686, 0.0027], ["Ga", 0.8306, 0.1643, 0.9994], ["N", 0.1686, 0.6676, 0.0154], ["N", 0.3322, 0.9964, 0.0135], ["N", 0.1704, 0.1669, 0.0136], ["N", 0.3307, 0.4988, 0.0125], ["N", 0.5009, 0.8338, 0.0145], ["N", 0.5032, 0.3322, 0.0123], ["N", 0.6662, 0.666, 0.0141], ["N", 0.8324, 0.9991, 0.013], ["N", 0.6685, 0.1724, 0.0123], ["N", 0.8398, 0.5027, 0.0147], ["N", 0.0036, 0.8367, 0.0135], ["N", 0.998, 0.3257, 0.0137], ["Ga", 0.1675, 0.6675, 0.0551], ["Ga", 0.3329, 0.9987, 0.0542], ["Ga", 0.1675, 0.167, 0.0545], ["Ga", 0.3327, 0.5002, 0.0539], ["Ga", 0.5, 0.8333, 0.0545], ["Ga", 0.5009, 0.333, 0.0538], ["Ga", 0.6663, 0.667, 0.0546], ["Ga", 0.8326, 0.9998, 0.0541], ["Ga", 0.6671, 0.1678, 0.0537], ["Ga", 0.834, 0.4998, 0.055], ["Ga", 0.0015, 0.834, 0.0545], ["Ga", 0.9997, 0.3317, 0.0545], ["N", 0.0, 0.5, 0.0678], ["N", 0.1667, 0.8333, 0.0678], ["N", 0.0, 0.0, 0.0678], ["N", 0.1667, 0.3333, 0.0678], ["N", 0.3333, 0.6667, 0.0678], ["N", 0.3333, 0.1667, 0.0678], ["N", 0.5, 0.5, 0.0678], ["N", 0.6667, 0.8333, 0.0678], ["N", 0.5, 0.0, 0.0678], ["N", 0.6667, 0.3333, 0.0678], ["N", 0.8333, 0.6667, 0.0678], ["N", 0.8333, 0.1667, 0.0678], ["Ga", 0.0, 0.5, 0.1088], ["Ga", 0.1667, 0.8333, 0.1088], ["Ga", 0.0, 0.0, 0.1088], ["Ga", 0.1667, 0.3333, 0.1088], ["Ga", 0.3333, 0.6667, 0.1088], ["Ga", 0.3333, 0.1667, 0.1088], ["Ga", 0.5, 0.5, 0.1088], ["Ga", 0.6667, 0.8333, 0.1088], ["Ga", 0.5, 0.0, 0.1088], ["Ga", 0.6667, 0.3333, 0.1088], ["Ga", 0.8333, 0.6667, 0.1088], ["Ga", 0.8333, 0.1667, 0.1088], ["N", 0.1667, 0.6667, 0.1222], ["N", 0.3333, 1.0, 0.1222], ["N", 0.1667, 0.1667, 0.1222], ["N", 0.3333, 0.5, 0.1222], ["N", 0.5, 0.8333, 0.1222], ["N", 0.5, 0.3333, 0.1222], ["N", 0.6667, 0.6667, 0.1222], ["N", 0.8333, 1.0, 0.1222], ["N", 0.6667, 0.1667, 0.1222], ["N", 0.8333, 0.5, 0.1222], ["N", 0.0, 0.8333, 0.1222], ["N", 1.0, 0.3333, 0.1222], ["Ga", 0.1667, 0.6667, 0.1631], ["Ga", 0.3333, 1.0, 0.1631], ["Ga", 0.1667, 0.1667, 0.1631], ["Ga", 0.3333, 0.5, 0.1631], ["Ga", 0.5, 0.8333, 0.1631], ["Ga", 0.5, 0.3333, 0.1631], ["Ga", 0.6667, 0.6667, 0.1631], ["Ga", 0.8333, 1.0, 0.1631], ["Ga", 0.6667, 0.1667, 0.1631], ["Ga", 0.8333, 0.5, 0.1631], ["Ga", 0.0, 0.8333, 0.1631], ["Ga", 1.0, 0.3333, 0.1631], ["N", 0.0, 0.5, 0.1765], ["N", 0.1667, 0.8333, 0.1765], ["N", 0.0, 0.0, 0.1765], ["N", 0.1667, 0.3333, 0.1765], ["N", 0.3333, 0.6667, 0.1765], ["N", 0.3333, 0.1667, 0.1765], ["N", 0.5, 0.5, 0.1765], ["N", 0.6667, 0.8333, 0.1765], ["N", 0.5, 0.0, 0.1765], ["N", 0.6667, 0.3333, 0.1765], ["N", 0.8333, 0.6667, 0.1765], ["N", 0.8333, 0.1667, 0.1765], ["Ga", 0.0, 0.5, 0.2175], ["Ga", 0.1667, 0.8333, 0.2175], ["Ga", 0.0, 0.0, 0.2175], ["Ga", 0.1667, 0.3333, 0.2175], ["Ga", 0.3333, 0.6667, 0.2175], ["Ga", 0.3333, 0.1667, 0.2175], ["Ga", 0.5, 0.5, 0.2175], ["Ga", 0.6667, 0.8333, 0.2175], ["Ga", 0.5, 0.0, 0.2175], ["Ga", 0.6667, 0.3333, 0.2175], ["Ga", 0.8333, 0.6667, 0.2175], ["Ga", 0.8333, 0.1667, 0.2175], ["N", 0.1667, 0.6667, 0.2309], ["N", 0.3333, 1.0, 0.2309], ["N", 0.1667, 0.1667, 0.2309], ["N", 0.3333, 0.5, 0.2309], ["N", 0.5, 0.8333, 0.2309], ["N", 0.5, 0.3333, 0.2309], ["N", 0.6667, 0.6667, 0.2309], ["N", 0.8333, 1.0, 0.2309], ["N", 0.6667, 0.1667, 0.2309], ["N", 0.8333, 0.5, 0.2309], ["N", 0.0, 0.8333, 0.2309], ["N", 1.0, 0.3333, 0.2309], ["H", 0.3333, 1.0, 0.2523], ["H", 0.1667, 0.1667, 0.2523], ["H", 0.3333, 0.5, 0.2523], ["H", 0.5, 0.8333, 0.2523], ["H", 0.6667, 0.6667, 0.2523], ["H", 0.6667, 0.1667, 0.2523], ["H", 0.8333, 0.5, 0.2523], ["H", 0.0, 0.8333, 0.2523], ["H", 1.0, 0.3333, 0.2523], ["Ti", 0.5701, 0.3985, 0.6503], ["O", 0.3026, 0.5519, 0.7072], ["O", 0.3592, 0.6693, 0.816], ["O", 0.9718, 0.1537, 0.6672], ["Ti", 0.344, 0.7271, 0.6974], ["O", 0.9177, 0.8951, 0.7655], ["O", 0.7484, 0.624, 0.8081], ["O", 0.637, 0.8246, 0.9621], ["O", 0.176, 0.1348, 0.9232], ["O", 0.7212, 0.0505, 0.9121], ["O", 0.6374, 0.9161, 0.8666], ["P", 0.2909, 0.1158, 0.6551], ["O", 0.1367, 0.4435, 0.8046], ["O", 0.8164, 0.1529, 0.9601], ["Ti", 0.5044, 0.8372, 0.8347], ["O", 0.9736, 0.1573, 0.9227], ["P", 0.0992, 0.6601, 0.645], ["O", 0.9731, 0.0301, 0.6243], ["P", 0.9829, 0.1672, 0.6352], ["O", 0.002, 0.0205, 0.9623], ["O", 0.1223, 0.2935, 0.6257], ["O", 0.4484, 0.4429, 0.7817], ["O", 0.4306, 0.6022, 0.9195], ["P", 0.4913, 0.828, 0.6349], ["O", 0.9181, 0.2582, 0.7629], ["P", 0.8019, 0.5454, 0.945], ["O", 0.4574, 0.492, 0.7319], ["O", 0.8955, 0.8193, 0.6705], ["O", 0.2554, 0.7772, 0.7231], ["O", 0.7328, 0.4043, 0.9611], ["Ti", 0.8424, 0.0391, 0.8369], ["O", 0.1474, 0.0511, 0.6691], ["P", 0.39, 0.3196, 0.8036], ["O", 0.0963, 0.1464, 0.7625], ["O", 0.5098, 0.9955, 0.9625], ["Ti", 0.4353, 0.5051, 0.8581], ["O", 0.3354, 0.7022, 0.9624], ["O", 0.1529, 0.7921, 0.627], ["O", 0.6086, 0.6667, 0.8439], ["Ti", 0.039, 0.7356, 0.8411], ["O", 0.1968, 0.6701, 0.6682], ["O", 0.5213, 0.4919, 0.6259], ["O", 0.2344, 0.2949, 0.709], ["P", 0.0756, 0.1505, 0.9444], ["O", 0.0127, 0.0902, 0.8538], ["O", 0.6538, 0.9608, 0.8115], ["Ti", 0.2036, 0.8086, 0.7571], ["O", 0.3131, 0.1119, 0.9623], ["O", 0.9906, 0.6922, 0.757], ["O", 0.3642, 0.695, 0.6229], ["Ti", 0.9674, 0.997, 0.6842], ["O", 0.0232, 0.792, 0.8083], ["P", 0.3213, 0.1387, 0.9311], ["O", 0.2076, 0.6067, 0.909], ["O", 0.5583, 0.0919, 0.8815], ["Ti", 0.5099, 0.482, 0.9263], ["O", 0.5578, 0.3415, 0.7512], ["Ti", 0.3457, 0.0012, 0.8724], ["O", 0.8311, 0.667, 0.9647], ["P", 0.2906, 0.426, 0.7244], ["O", 0.0258, 0.9999, 0.7196], ["O", 0.9149, 0.1428, 0.8059], ["O", 0.1706, 0.9693, 0.7552], ["O", 0.6437, 0.1629, 0.7767], ["Ti", 0.1211, 0.6342, 0.943], ["O", 0.8261, 0.8642, 0.8283], ["Ti", 0.4735, 0.1286, 0.764], ["O", 0.5227, 0.8221, 0.7171], ["O", 0.7779, 0.9343, 0.6994], ["O", 0.967, 0.643, 0.6621], ["O", 0.5062, 0.4713, 0.8853], ["P", 0.757, 0.7065, 0.8345], ["O", 0.4754, 0.822, 0.6665], ["P", 0.6752, 0.0599, 0.8803], ["O", 0.8467, 0.7018, 0.6243], ["O", 0.3226, 0.0281, 0.9128], ["O", 0.6066, 0.3031, 0.6833], ["O", 0.1543, 0.2858, 0.9608], ["O", 0.3761, 0.2733, 0.6592], ["O", 0.628, 0.8326, 0.6255], ["O", 0.4502, 0.1036, 0.7269], ["O", 0.6594, 0.0734, 0.7008], ["P", 0.3617, 0.6667, 0.9014], ["O", 0.2451, 0.362, 0.8638], ["P", 0.2022, 0.6016, 0.8082], ["O", 0.4598, 0.3858, 0.8311], ["O", 0.4942, 0.9617, 0.6241], ["P", 0.5482, 0.4699, 0.7544], ["O", 0.858, 0.1791, 0.6244], ["O", 0.17, 0.8559, 0.8657], ["O", 0.8532, 0.6844, 0.8552], ["P", 0.8502, 0.6823, 0.6556], ["O", 0.6975, 0.5417, 0.923], ["O", 0.2726, 0.0864, 0.6233], ["Ti", 0.1949, 0.2013, 0.8486], ["O", 0.2161, 0.4209, 0.7522], ["O", 0.6854, 0.6049, 0.7566], ["P", 0.6686, 0.9533, 0.7151], ["P", 0.8437, 0.184, 0.9291], ["O", 0.1917, 0.6656, 0.7806], ["O", 0.3088, 0.1293, 0.8595], ["Ti", 0.4999, 0.8449, 0.9474], ["Ti", 0.7569, 0.0947, 0.7785], ["O", 0.4913, 0.4849, 0.9627], ["O", 0.0585, 0.4942, 0.9665], ["O", 0.1177, 0.6234, 0.8316], ["O", 0.8038, 0.1572, 0.8627], ["O", 0.9361, 0.5809, 0.9294], ["O", 0.1438, 0.7835, 0.9618], ["O", 0.371, 0.0474, 0.6682], ["O", 0.4386, 0.8245, 0.9088], ["O", 0.2305, 0.2602, 0.8088], ["O", 0.867, 0.3145, 0.9167], ["O", 0.4341, 0.2842, 0.9235], ["Ti", 0.5277, 0.1325, 0.6927], ["Ti", 0.8747, 0.717, 0.7766], ["O", 0.4122, 0.9187, 0.843], ["O", 0.3692, 0.9423, 0.7725], ["O", 0.7168, 0.9897, 0.7463], ["O", 0.3866, 0.6509, 0.8701], ["O", 0.043, 0.5291, 0.6265], ["Ti", 0.0759, 0.2942, 0.7778], ["P", 0.0555, 0.0041, 0.7509], ["O", 0.7161, 0.5692, 0.6678], ["O", 0.41, 0.2008, 0.7944], ["O", 0.6408, 0.3284, 0.626]]}, "structure_after_r2scan": {"lattice_angstrom": [[9.567, 5.524, 0.0], [-9.567, 5.524, 0.0], [0.0, 0.0, 47.761]], "sites_fractional": [["Ga", 0.0037, 0.502, 0.5877], ["Ga", 0.1672, 0.8313, 0.5886], ["Ga", 0.9974, 0.0008, 0.5872], ["Ga", 0.1629, 0.3305, 0.5874], ["Ga", 0.3347, 0.6674, 0.585], ["Ga", 0.3277, 0.1595, 0.5874], ["Ga", 0.4998, 0.498, 0.5889], ["Ga", 0.6636, 0.8327, 0.587], ["Ga", 0.499, 0.9969, 0.5857], ["Ga", 0.6622, 0.3322, 0.5884], ["Ga", 0.8323, 0.6684, 0.5873], ["Ga", 0.831, 0.1669, 0.5858], ["N", 0.167, 0.6671, 0.5734], ["N", 0.3314, 0.9954, 0.5738], ["N", 0.1648, 0.1656, 0.5738], ["N", 0.3314, 0.4963, 0.575], ["N", 0.5007, 0.8327, 0.5716], ["N", 0.4941, 0.3282, 0.5743], ["N", 0.6657, 0.6666, 0.5743], ["N", 0.8297, 0.9983, 0.5734], ["N", 0.6649, 0.1675, 0.5743], ["N", 0.8336, 0.5005, 0.5756], ["N", 0.0019, 0.8356, 0.575], ["N", 0.9993, 0.3355, 0.5736], ["Ga", 0.1667, 0.6671, 0.5329], ["Ga", 0.3327, 0.999, 0.5331], ["Ga", 0.1666, 0.1667, 0.5332], ["Ga", 0.3333, 0.4989, 0.5336], ["Ga", 0.5006, 0.8335, 0.532], ["Ga", 0.4989, 0.3325, 0.5336], ["Ga", 0.6662, 0.6668, 0.5334], ["Ga", 0.8325, 0.9993, 0.5329], ["Ga", 0.6664, 0.1671, 0.5332], ["Ga", 0.8335, 0.4999, 0.5338], ["Ga", 0.0009, 0.8341, 0.5336], ["Ga", 0.0005, 0.3343, 0.533], ["N", 0.0, 0.5, 0.5197], ["N", 0.1667, 0.8333, 0.5197], ["N", 0.0, 0.0, 0.5197], ["N", 0.1667, 0.3333, 0.5197], ["N", 0.3333, 0.6667, 0.5197], ["N", 0.3333, 0.1667, 0.5197], ["N", 0.5, 0.5, 0.5197], ["N", 0.6667, 0.8333, 0.5197], ["N", 0.5, 0.0, 0.5197], ["N", 0.6667, 0.3333, 0.5197], ["N", 0.8333, 0.6667, 0.5197], ["N", 0.8333, 0.1667, 0.5197], ["Ga", 0.0, 0.5, 0.4787], ["Ga", 0.1667, 0.8333, 0.4787], ["Ga", 0.0, 0.0, 0.4787], ["Ga", 0.1667, 0.3333, 0.4787], ["Ga", 0.3333, 0.6667, 0.4787], ["Ga", 0.3333, 0.1667, 0.4787], ["Ga", 0.5, 0.5, 0.4787], ["Ga", 0.6667, 0.8333, 0.4787], ["Ga", 0.5, 0.0, 0.4787], ["Ga", 0.6667, 0.3333, 0.4787], ["Ga", 0.8333, 0.6667, 0.4787], ["Ga", 0.8333, 0.1667, 0.4787], ["N", 0.1667, 0.6667, 0.4653], ["N", 0.3333, 1.0, 0.4653], ["N", 0.1667, 0.1667, 0.4653], ["N", 0.3333, 0.5, 0.4653], ["N", 0.5, 0.8333, 0.4653], ["N", 0.5, 0.3333, 0.4653], ["N", 0.6667, 0.6667, 0.4653], ["N", 0.8333, 1.0, 0.4653], ["N", 0.6667, 0.1667, 0.4653], ["N", 0.8333, 0.5, 0.4653], ["N", 0.0, 0.8333, 0.4653], ["N", 1.0, 0.3333, 0.4653], ["Ga", 0.1667, 0.6667, 0.4243], ["Ga", 0.3333, 1.0, 0.4243], ["Ga", 0.1667, 0.1667, 0.4243], ["Ga", 0.3333, 0.5, 0.4243], ["Ga", 0.5, 0.8333, 0.4243], ["Ga", 0.5, 0.3333, 0.4243], ["Ga", 0.6667, 0.6667, 0.4243], ["Ga", 0.8333, 1.0, 0.4243], ["Ga", 0.6667, 0.1667, 0.4243], ["Ga", 0.8333, 0.5, 0.4243], ["Ga", 0.0, 0.8333, 0.4243], ["Ga", 1.0, 0.3333, 0.4243], ["N", 0.0, 0.5, 0.4109], ["N", 0.1667, 0.8333, 0.4109], ["N", 0.0, 0.0, 0.4109], ["N", 0.1667, 0.3333, 0.4109], ["N", 0.3333, 0.6667, 0.4109], ["N", 0.3333, 0.1667, 0.4109], ["N", 0.5, 0.5, 0.4109], ["N", 0.6667, 0.8333, 0.4109], ["N", 0.5, 0.0, 0.4109], ["N", 0.6667, 0.3333, 0.4109], ["N", 0.8333, 0.6667, 0.4109], ["N", 0.8333, 0.1667, 0.4109], ["Ga", 0.0, 0.5, 0.3699], ["Ga", 0.1667, 0.8333, 0.3699], ["Ga", 0.0, 0.0, 0.3699], ["Ga", 0.1667, 0.3333, 0.3699], ["Ga", 0.3333, 0.6667, 0.3699], ["Ga", 0.3333, 0.1667, 0.3699], ["Ga", 0.5, 0.5, 0.3699], ["Ga", 0.6667, 0.8333, 0.3699], ["Ga", 0.5, 0.0, 0.3699], ["Ga", 0.6667, 0.3333, 0.3699], ["Ga", 0.8333, 0.6667, 0.3699], ["Ga", 0.8333, 0.1667, 0.3699], ["N", 0.1667, 0.6667, 0.3565], ["N", 0.3333, 1.0, 0.3565], ["N", 0.1667, 0.1667, 0.3565], ["N", 0.3333, 0.5, 0.3565], ["N", 0.5, 0.8333, 0.3565], ["N", 0.5, 0.3333, 0.3565], ["N", 0.6667, 0.6667, 0.3565], ["N", 0.8333, 1.0, 0.3565], ["N", 0.6667, 0.1667, 0.3565], ["N", 0.8333, 0.5, 0.3565], ["N", 0.0, 0.8333, 0.3565], ["N", 1.0, 0.3333, 0.3565], ["H", 0.3333, 1.0, 0.3352], ["H", 0.1667, 0.1667, 0.3352], ["H", 0.3333, 0.5, 0.3352], ["H", 0.5, 0.8333, 0.3352], ["H", 0.6667, 0.6667, 0.3352], ["H", 0.6667, 0.1667, 0.3352], ["H", 0.8333, 0.5, 0.3352], ["H", 0.0, 0.8333, 0.3352], ["H", 1.0, 0.3333, 0.3352], ["Ga", 0.0065, 0.5005, 0.0022], ["Ga", 0.1661, 0.8294, 0.9992], ["Ga", 0.0006, 0.0008, 0.0017], ["Ga", 0.1651, 0.3306, 0.9994], ["Ga", 0.3318, 0.6698, 0.0002], ["Ga", 0.3362, 0.1646, 0.9995], ["Ga", 0.501, 0.5015, 0.9993], ["Ga", 0.6655, 0.8322, 1.0], ["Ga", 0.5013, 0.0029, 0.0009], ["Ga", 0.6774, 0.3438, 0.9987], ["Ga", 0.835, 0.6684, 0.0027], ["Ga", 0.8308, 0.1661, 0.9992], ["N", 0.169, 0.6689, 0.0154], ["N", 0.3317, 0.9984, 0.0131], ["N", 0.1714, 0.1676, 0.0132], ["N", 0.3311, 0.4991, 0.0119], ["N", 0.5009, 0.835, 0.0144], ["N", 0.5036, 0.3334, 0.0118], ["N", 0.6654, 0.6663, 0.014], ["N", 0.8327, 0.001, 0.013], ["N", 0.6695, 0.1734, 0.0127], ["N", 0.8406, 0.5036, 0.0147], ["N", 0.0027, 0.8364, 0.0136], ["N", 0.999, 0.3272, 0.0135], ["Ga", 0.1675, 0.6676, 0.055], ["Ga", 0.3327, 0.9992, 0.054], ["Ga", 0.1679, 0.1673, 0.0542], ["Ga", 0.3328, 0.5002, 0.0536], ["Ga", 0.4999, 0.8334, 0.0545], ["Ga", 0.5008, 0.3332, 0.0536], ["Ga", 0.6658, 0.6668, 0.0545], ["Ga", 0.8325, 0.0001, 0.0541], ["Ga", 0.6673, 0.168, 0.0539], ["Ga", 0.8342, 0.5, 0.0549], ["Ga", 0.0012, 0.8338, 0.0545], ["Ga", 0.9998, 0.332, 0.0543], ["N", 0.0, 0.5, 0.0678], ["N", 0.1667, 0.8333, 0.0678], ["N", 0.0, 0.0, 0.0678], ["N", 0.1667, 0.3333, 0.0678], ["N", 0.3333, 0.6667, 0.0678], ["N", 0.3333, 0.1667, 0.0678], ["N", 0.5, 0.5, 0.0678], ["N", 0.6667, 0.8333, 0.0678], ["N", 0.5, 0.0, 0.0678], ["N", 0.6667, 0.3333, 0.0678], ["N", 0.8333, 0.6667, 0.0678], ["N", 0.8333, 0.1667, 0.0678], ["Ga", 0.0, 0.5, 0.1088], ["Ga", 0.1667, 0.8333, 0.1088], ["Ga", 0.0, 0.0, 0.1088], ["Ga", 0.1667, 0.3333, 0.1088], ["Ga", 0.3333, 0.6667, 0.1088], ["Ga", 0.3333, 0.1667, 0.1088], ["Ga", 0.5, 0.5, 0.1088], ["Ga", 0.6667, 0.8333, 0.1088], ["Ga", 0.5, 0.0, 0.1088], ["Ga", 0.6667, 0.3333, 0.1088], ["Ga", 0.8333, 0.6667, 0.1088], ["Ga", 0.8333, 0.1667, 0.1088], ["N", 0.1667, 0.6667, 0.1222], ["N", 0.3333, 1.0, 0.1222], ["N", 0.1667, 0.1667, 0.1222], ["N", 0.3333, 0.5, 0.1222], ["N", 0.5, 0.8333, 0.1222], ["N", 0.5, 0.3333, 0.1222], ["N", 0.6667, 0.6667, 0.1222], ["N", 0.8333, 1.0, 0.1222], ["N", 0.6667, 0.1667, 0.1222], ["N", 0.8333, 0.5, 0.1222], ["N", 0.0, 0.8333, 0.1222], ["N", 1.0, 0.3333, 0.1222], ["Ga", 0.1667, 0.6667, 0.1631], ["Ga", 0.3333, 1.0, 0.1631], ["Ga", 0.1667, 0.1667, 0.1631], ["Ga", 0.3333, 0.5, 0.1631], ["Ga", 0.5, 0.8333, 0.1631], ["Ga", 0.5, 0.3333, 0.1631], ["Ga", 0.6667, 0.6667, 0.1631], ["Ga", 0.8333, 1.0, 0.1631], ["Ga", 0.6667, 0.1667, 0.1631], ["Ga", 0.8333, 0.5, 0.1631], ["Ga", 0.0, 0.8333, 0.1631], ["Ga", 1.0, 0.3333, 0.1631], ["N", 0.0, 0.5, 0.1765], ["N", 0.1667, 0.8333, 0.1765], ["N", 0.0, 0.0, 0.1765], ["N", 0.1667, 0.3333, 0.1765], ["N", 0.3333, 0.6667, 0.1765], ["N", 0.3333, 0.1667, 0.1765], ["N", 0.5, 0.5, 0.1765], ["N", 0.6667, 0.8333, 0.1765], ["N", 0.5, 0.0, 0.1765], ["N", 0.6667, 0.3333, 0.1765], ["N", 0.8333, 0.6667, 0.1765], ["N", 0.8333, 0.1667, 0.1765], ["Ga", 0.0, 0.5, 0.2175], ["Ga", 0.1667, 0.8333, 0.2175], ["Ga", 0.0, 0.0, 0.2175], ["Ga", 0.1667, 0.3333, 0.2175], ["Ga", 0.3333, 0.6667, 0.2175], ["Ga", 0.3333, 0.1667, 0.2175], ["Ga", 0.5, 0.5, 0.2175], ["Ga", 0.6667, 0.8333, 0.2175], ["Ga", 0.5, 0.0, 0.2175], ["Ga", 0.6667, 0.3333, 0.2175], ["Ga", 0.8333, 0.6667, 0.2175], ["Ga", 0.8333, 0.1667, 0.2175], ["N", 0.1667, 0.6667, 0.2309], ["N", 0.3333, 1.0, 0.2309], ["N", 0.1667, 0.1667, 0.2309], ["N", 0.3333, 0.5, 0.2309], ["N", 0.5, 0.8333, 0.2309], ["N", 0.5, 0.3333, 0.2309], ["N", 0.6667, 0.6667, 0.2309], ["N", 0.8333, 1.0, 0.2309], ["N", 0.6667, 0.1667, 0.2309], ["N", 0.8333, 0.5, 0.2309], ["N", 0.0, 0.8333, 0.2309], ["N", 1.0, 0.3333, 0.2309], ["H", 0.3333, 1.0, 0.2523], ["H", 0.1667, 0.1667, 0.2523], ["H", 0.3333, 0.5, 0.2523], ["H", 0.5, 0.8333, 0.2523], ["H", 0.6667, 0.6667, 0.2523], ["H", 0.6667, 0.1667, 0.2523], ["H", 0.8333, 0.5, 0.2523], ["H", 0.0, 0.8333, 0.2523], ["H", 1.0, 0.3333, 0.2523], ["Ti", 0.5711, 0.3989, 0.6503], ["O", 0.3038, 0.5524, 0.7059], ["O", 0.3646, 0.6818, 0.8153], ["O", 0.9699, 0.1548, 0.6672], ["Ti", 0.3475, 0.7295, 0.6966], ["O", 0.9233, 0.9019, 0.7609], ["O", 0.7484, 0.6808, 0.8023], ["O", 0.6396, 0.8285, 0.9622], ["O", 0.1664, 0.1259, 0.9229], ["O", 0.7219, 0.0759, 0.9113], ["O", 0.6483, 0.9435, 0.8656], ["P", 0.29, 0.1135, 0.6546], ["O", 0.1417, 0.4569, 0.8029], ["O", 0.8167, 0.162, 0.9599], ["Ti", 0.5146, 0.8528, 0.8333], ["O", 0.9642, 0.1461, 0.9229], ["P", 0.099, 0.6564, 0.6449], ["O", 0.9704, 0.0285, 0.6248], ["P", 0.9812, 0.1671, 0.6352], ["O", 0.9993, 0.0153, 0.9626], ["O", 0.1212, 0.2918, 0.6256], ["O", 0.4774, 0.4644, 0.7816], ["O", 0.3961, 0.5747, 0.9182], ["P", 0.4928, 0.8313, 0.6346], ["O", 0.9258, 0.2634, 0.7589], ["P", 0.7982, 0.5408, 0.9452], ["O", 0.473, 0.522, 0.7327], ["O", 0.906, 0.8164, 0.6727], ["O", 0.2661, 0.789, 0.7217], ["O", 0.7371, 0.4006, 0.9615], ["Ti", 0.8539, 0.0766, 0.8374], ["O", 0.1478, 0.0525, 0.669], ["P", 0.4219, 0.3462, 0.8048], ["O", 0.104, 0.1504, 0.7671], ["O", 0.5102, 0.0028, 0.9629], ["Ti", 0.4624, 0.5372, 0.8575], ["O", 0.3382, 0.7066, 0.9624], ["O", 0.1503, 0.7888, 0.6272], ["O", 0.6161, 0.7106, 0.8403], ["Ti", 0.0355, 0.7432, 0.838], ["O", 0.1974, 0.6683, 0.668], ["O", 0.5243, 0.4944, 0.626], ["O", 0.2698, 0.3061, 0.7101], ["P", 0.0692, 0.144, 0.9443], ["O", 0.0252, 0.1398, 0.8535], ["O", 0.6574, 0.9758, 0.8099], ["Ti", 0.2095, 0.8214, 0.7551], ["O", 0.3284, 0.1314, 0.9602], ["O", 0.0066, 0.708, 0.7531], ["O", 0.366, 0.6975, 0.6229], ["Ti", 0.9674, 0.9997, 0.684], ["O", 0.0226, 0.7957, 0.8045], ["P", 0.3183, 0.1434, 0.9288], ["O", 0.2113, 0.6364, 0.9071], ["O", 0.5537, 0.1063, 0.8809], ["Ti", 0.5055, 0.4834, 0.9247], ["O", 0.5346, 0.3344, 0.7463], ["Ti", 0.3441, 0.0107, 0.8696], ["O", 0.8216, 0.661, 0.9648], ["P", 0.3062, 0.437, 0.7242], ["O", 0.0324, 0.0497, 0.7193], ["O", 0.9168, 0.1705, 0.805], ["O", 0.1765, 0.9831, 0.7489], ["O", 0.6521, 0.178, 0.7745], ["Ti", 0.1197, 0.6403, 0.9425], ["O", 0.8495, 0.9063, 0.8302], ["Ti", 0.4769, 0.138, 0.7629], ["O", 0.5251, 0.8226, 0.7166], ["O", 0.7768, 0.9262, 0.6989], ["O", 0.9638, 0.6332, 0.6618], ["O", 0.5536, 0.5328, 0.8846], ["P", 0.7653, 0.7464, 0.831], ["O", 0.4776, 0.8287, 0.6662], ["P", 0.6759, 0.083, 0.8794], ["O", 0.8483, 0.7055, 0.6253], ["O", 0.3207, 0.0323, 0.9108], ["O", 0.6037, 0.3004, 0.6832], ["O", 0.1474, 0.2805, 0.9603], ["O", 0.3757, 0.2715, 0.6574], ["O", 0.6293, 0.8351, 0.6255], ["O", 0.4605, 0.0954, 0.7262], ["O", 0.6662, 0.0726, 0.6988], ["P", 0.3612, 0.6712, 0.901], ["O", 0.2802, 0.3861, 0.8658], ["P", 0.2092, 0.6153, 0.8066], ["O", 0.4986, 0.4212, 0.8313], ["O", 0.4958, 0.9646, 0.6237], ["P", 0.5554, 0.4753, 0.7523], ["O", 0.8567, 0.1791, 0.6243], ["O", 0.1651, 0.8715, 0.8614], ["O", 0.8462, 0.6959, 0.8497], ["P", 0.8525, 0.6814, 0.6564], ["O", 0.6921, 0.5277, 0.9232], ["O", 0.268, 0.0805, 0.6229], ["Ti", 0.2105, 0.2286, 0.8483], ["O", 0.2252, 0.4262, 0.7513], ["O", 0.7056, 0.5921, 0.7525], ["P", 0.6712, 0.9531, 0.7141], ["P", 0.8509, 0.1967, 0.929], ["O", 0.2025, 0.6803, 0.7788], ["O", 0.3172, 0.1458, 0.8571], ["Ti", 0.5019, 0.8515, 0.9485], ["Ti", 0.7614, 0.1066, 0.7768], ["O", 0.4923, 0.486, 0.9613], ["O", 0.0636, 0.5015, 0.9663], ["O", 0.122, 0.637, 0.8294], ["O", 0.802, 0.1877, 0.862], ["O", 0.9351, 0.5847, 0.9299], ["O", 0.1455, 0.7899, 0.9617], ["O", 0.3688, 0.0449, 0.668], ["O", 0.459, 0.8251, 0.9099], ["O", 0.264, 0.293, 0.8101], ["O", 0.8968, 0.3339, 0.9174], ["O", 0.4176, 0.2898, 0.9178], ["Ti", 0.5305, 0.1289, 0.6915], ["Ti", 0.8817, 0.7259, 0.7719], ["O", 0.4167, 0.9302, 0.8424], ["O", 0.3651, 0.9586, 0.7739], ["O", 0.7193, 0.9947, 0.7452], ["O", 0.3933, 0.6661, 0.8697], ["O", 0.0463, 0.5265, 0.6263], ["Ti", 0.0789, 0.3055, 0.7762], ["P", 0.0638, 0.0225, 0.7491], ["O", 0.7167, 0.5691, 0.6683], ["O", 0.4405, 0.2265, 0.7959], ["O", 0.6431, 0.3297, 0.6262]]}, "definitions": "The barrier for holes is the channel's valence edge less the insulator's, and that for electrons is the insulator's conduction edge less the channel's. By our own rule, the glass's valence edge passes over one filled level for every 20 anions, which in oxides usually puts it 0.2 to 0.7 eV under the highest, and with nitrogen can put it further. Its conduction edge passes over up to as many empty levels that are spread over fewer than ten atoms.", "run_times": ["r²SCAN and HSE06 on the channel's crystal (4 atoms): 11 s on 16 vCPUs (Intel Xeon).", "melt, quench and vibrations of the glass with PET-MAD, 6 runs (104 atoms): 1,196 to 1,385 s each on 4 vCPUs (Intel Xeon).", "r²SCAN relaxation of the glass in the DFT code, 6 runs (104 atoms): 151 to 1,055 s each on 16 vCPUs (AMD EPYC, Intel Xeon).", "levels of the glass in the DFT code, once with HSE06 and twice with dielectric-dependent PBE0, 6 runs (104 atoms): 420 to 605 s each on 16 vCPUs (AMD EPYC, Intel Xeon).", "melt and quench of the insulator on the channel with PET-MAD, 10 runs (294 atoms): 1,261 to 2,112 s each on 16 vCPUs (AMD EPYC).", "r²SCAN relaxation of the stack in the DFT code, 10 runs (384 atoms): 366 to 934 s each on 16 vCPUs (AMD EPYC, Intel Xeon)."]}